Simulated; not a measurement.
{"material": "Au(001) on VSi₂(11−21) (C40 structure)", "family": "metal films on silicides and a germanide", "design": {"metal": "Au(001)", "substrate": "VSi2(11-21)"}, "interface": "Au(001) on VSi₂(11−21) (C40 structure)", "metal_structure": "fcc", "model": "A clean film on a clean face, at 0 K. It is strained to a common cell with at least six of its atoms to a layer, and never to a smaller one or a multiple of that, even where the two lattices match, so it usually meets the face at many different sites. The work of adhesion is the work to part them, or twice the metal's surface energy if that is less. The contact angle follows from it by the Young–Dupré equation.", "method": "r²SCAN+rVV10 with PAW at 450 eV, in the DFT code. The learned potential PET-MAD searched for the face's reconstruction and the film's placing, and DFT relaxed the lowest that it found, with the ceramic's lower half held and the film's outer layers rigid. There is no dipole correction. Each material's crystal and surface energy, and an insulator's band edges, were calculated once beforehand, and aren't among this design's timed runs.", "check_against_measurements": {"summary": "No measurement of wetting was found for these crystals, so the values are unchecked. On insulating oxides and halides, the same method's changes were 0.73 J/m² off, against 0.84 for predicting none.", "properties": {}}, "warnings": ["To fit the cell, the film is strained by over 7% in one direction, far more than a thick film would hold. The work to part is that strained film's, while the metal's surface energy, which sets the contact angle and caps the work of adhesion, is the unstrained one."], "work_of_adhesion_J_per_m2": 2.63, "work_to_part_J_per_m2": 2.63, "work_to_part_before_sides_relax_J_per_m2": 2.85, "work_to_part_by_PET_MAD_J_per_m2": 2.29, "given_back_as_sides_relax_J_per_m2": {"film": 0.16, "ceramic": 0.07}, "contact_angle_degrees": 28, "metal_surface_energy_J_per_m2": 1.39, "ceramic_surface_energy_mean_of_both_faces_J_per_m2": 2.32, "first_layer_above_highest_ceramic_atom_angstrom": 1.87, "first_layer_to_nearest_ceramic_atom": {"Au–Si": {"least_angstrom": 2.42, "mean_angstrom": 2.56, "film_atoms": 12, "film_atoms_near_the_least": 11, "near_means_within_angstrom": 0.35}, "Au–V": {"least_angstrom": 2.59, "mean_angstrom": 2.85, "film_atoms": 12, "film_atoms_near_the_least": 7, "near_means_within_angstrom": 0.35}}, "in_the_top_angstrom_of_a_cell_of_the_bare_face": "6 Si and 3 V", "area_angstrom2": 105.1, "film_principal_strains": [0.0914, -0.0449], "angle_as_laid_between_film_shortest_in_plane_bond_and_face_shortest_repeat_degrees": 10.9, "k_mesh": [3, 2, 1], "crystals": ["VSi₂ is indexed in P6422, with a = 4.522 Å, c = 6.320 Å, as DFT relaxed it. It started from the Crystallography Open Database's entry 1532198, which PET-MAD relaxed first."], "structure_relaxed_by_PET_MAD": {"cell_angstrom": [[-3.947, 6.765, 0.0], [-11.596, -6.765, 0.0], [0.0, 0.0, 26.249]], "elements": ["Si", "Si", "V", "V", "Si", "Si", "Si", "Si", "Si", "Si", "V", "V", "Si", "Si", "V", "V", "Si", "Si", "Si", "Si", "V", "V", "Si", "Si", "V", "V", "Si", "Si", "Si", "Si", "Si", "Si", "V", "V", "Si", "Si", "Si", "Si", "V", "V", "Si", "Si", "V", "V", "Si", "Si", "Si", "Si", "Si", "Si", "V", "V", "Si", "Si", "Si", "Si", "V", "V", "Si", "Si", "Si", "Si", "Si", "Si", "V", "V", "Si", "Si", "V", "V", "Si", "Si", "Au", "Au", "Au", "Au", "Au", "Au", "Au", "Au", "Au", "Au", "Au", "Au", "Au", "Au", "Au", "Au", "Au", "Au", "Au", "Au", "Au", "Au", "Au", "Au", "Au", "Au", "Au", "Au", "Au", "Au", "Au", "Au", "Au", "Au", "Au", "Au", "Au", "Au", "Au", "Au", "Au", "Au", "Au", "Au", "Au", "Au", "Au", "Au"], "positions_angstrom": [[-12.929, -2.202, 5.5], [-5.158, -2.202, 5.5], [-11.576, -4.466, 5.677], [-7.751, 2.3, 5.677], [-6.424, 0.088, 5.608], [-14.196, 0.088, 5.608], [-5.365, 2.958, 5.838], [-9.19, -3.808, 5.838], [-3.981, 0.429, 5.809], [-11.753, 0.429, 5.809], [-10.551, -1.728, 5.96], [-6.726, 5.037, 5.96], [-2.337, 2.41, 6.171], [-10.108, 2.41, 6.171], [-3.665, 4.673, 6.332], [-7.49, -2.092, 6.332], [-1.036, 0.085, 6.147], [-8.808, 0.085, 6.147], [-6.421, 1.513, 7.633], [-10.246, -5.252, 7.633], [-12.912, -0.741, 7.686], [-5.14, -0.741, 7.686], [-11.612, -2.975, 7.723], [-7.787, 3.79, 7.723], [-4.032, 2.134, 7.926], [-11.804, 2.134, 7.926], [-10.503, -0.155, 7.974], [-2.732, -0.155, 7.974], [-9.24, -2.354, 8.036], [-5.415, 4.411, 8.036], [-3.702, 6.17, 8.348], [-7.526, -0.596, 8.348], [-1.056, 1.651, 8.372], [-8.827, 1.651, 8.372], [-2.356, 3.898, 8.396], [-6.181, -2.867, 8.396], [-11.588, -1.466, 9.786], [-3.817, -1.484, 9.746], [-10.268, -3.728, 9.822], [-6.44, 3.024, 9.809], [-5.134, 0.796, 9.767], [-12.897, 0.843, 9.844], [-9.218, -0.875, 10.197], [-5.392, 5.889, 10.215], [-4.051, 3.619, 10.149], [-7.873, -3.181, 10.134], [-2.77, 1.415, 10.095], [-10.521, 1.412, 10.13], [-12.667, -3.592, 10.445], [-8.82, 3.164, 10.46], [-13.96, -1.338, 10.54], [-6.2, -1.356, 10.503], [-11.331, -5.872, 10.52], [-7.5, 0.879, 10.543], [-5.072, 2.187, 11.862], [-8.904, -4.41, 12.065], [-3.839, 0.022, 11.795], [-11.55, 0.07, 11.927], [-10.309, -2.196, 12.004], [-6.503, 4.573, 11.91], [-1.523, 0.68, 12.309], [-9.217, 0.735, 12.328], [-4.034, 5.127, 12.302], [-7.902, -1.766, 12.275], [-2.754, 2.852, 12.196], [-10.454, 2.932, 12.251], [-6.214, 0.164, 12.57], [-13.944, 0.273, 12.549], [-11.386, -4.355, 12.522], [-7.424, 2.454, 12.563], [-12.642, -2.103, 12.592], [-4.888, -2.079, 12.622], [-8.909, 1.844, 14.65], [-10.719, 4.991, 14.495], [-11.708, 2.226, 14.529], [-12.569, -0.469, 14.558], [-13.621, 5.811, 14.235], [-14.352, 3.043, 14.816], [-15.619, 0.015, 14.354], [-16.47, -3.135, 14.043], [-17.257, 3.423, 14.606], [-18.569, 0.806, 14.333], [-7.516, 4.692, 14.651], [-9.984, 7.903, 14.76], [-6.644, 3.002, 16.693], [-8.601, 6.382, 16.654], [-9.584, 3.577, 16.695], [-10.61, 0.646, 16.642], [-11.705, 6.827, 16.662], [-12.509, 4.089, 16.648], [-13.503, 1.186, 16.687], [-14.499, -1.574, 16.555], [-15.528, 4.663, 16.702], [-16.418, 1.73, 16.63], [-17.289, -0.98, 16.512], [-19.318, 2.434, 16.538], [-8.614, 1.835, 18.699], [-10.588, 5.218, 18.699], [-11.534, 2.399, 18.699], [-12.48, -0.42, 18.699], [-13.507, 5.781, 18.699], [-14.453, 2.962, 18.699], [-15.399, 0.144, 18.699], [-16.345, -2.675, 18.699], [-17.372, 3.526, 18.699], [-18.318, 0.707, 18.699], [-7.668, 4.654, 18.699], [-9.642, 8.036, 18.699], [-6.681, 2.962, 20.749], [-8.655, 6.345, 20.749], [-9.601, 3.526, 20.749], [-10.547, 0.707, 20.749], [-11.574, 6.909, 20.749], [-12.52, 4.09, 20.749], [-13.466, 1.271, 20.749], [-14.412, -1.548, 20.749], [-15.44, 4.654, 20.749], [-16.386, 1.835, 20.749], [-17.332, -0.984, 20.749], [-19.305, 2.399, 20.749]]}, "structure_relaxed_by_DFT": {"cell_angstrom": [[-3.947, 6.765, 0.0], [-11.596, -6.765, 0.0], [0.0, 0.0, 26.249]], "elements": ["Si", "Si", "V", "V", "Si", "Si", "Si", "Si", "Si", "Si", "V", "V", "Si", "Si", "V", "V", "Si", "Si", "Si", "Si", "V", "V", "Si", "Si", "V", "V", "Si", "Si", "Si", "Si", "Si", "Si", "V", "V", "Si", "Si", "Si", "Si", "V", "V", "Si", "Si", "V", "V", "Si", "Si", "Si", "Si", "Si", "Si", "V", "V", "Si", "Si", "Si", "Si", "V", "V", "Si", "Si", "Si", "Si", "Si", "Si", "V", "V", "Si", "Si", "V", "V", "Si", "Si", "Au", "Au", "Au", "Au", "Au", "Au", "Au", "Au", "Au", "Au", "Au", "Au", "Au", "Au", "Au", "Au", "Au", "Au", "Au", "Au", "Au", "Au", "Au", "Au", "Au", "Au", "Au", "Au", "Au", "Au", "Au", "Au", "Au", "Au", "Au", "Au", "Au", "Au", "Au", "Au", "Au", "Au", "Au", "Au", "Au", "Au", "Au", "Au"], "positions_angstrom": [[-12.929, -2.202, 5.5], [-5.158, -2.202, 5.5], [-11.576, -4.466, 5.677], [-7.751, 2.3, 5.677], [-6.424, 0.088, 5.608], [-14.196, 0.088, 5.608], [-5.365, 2.958, 5.838], [-9.19, -3.808, 5.838], [-3.981, 0.429, 5.809], [-11.753, 0.429, 5.809], [-10.551, -1.728, 5.96], [-6.726, 5.037, 5.96], [-2.337, 2.41, 6.171], [-10.108, 2.41, 6.171], [-3.665, 4.673, 6.332], [-7.49, -2.092, 6.332], [-1.036, 0.085, 6.147], [-8.808, 0.085, 6.147], [-6.421, 1.513, 7.633], [-10.246, -5.252, 7.633], [-12.912, -0.741, 7.686], [-5.14, -0.741, 7.686], [-11.612, -2.975, 7.723], [-7.787, 3.79, 7.723], [-4.032, 2.134, 7.926], [-11.804, 2.134, 7.926], [-10.503, -0.155, 7.974], [-2.732, -0.155, 7.974], [-9.24, -2.354, 8.036], [-5.415, 4.411, 8.036], [-3.702, 6.17, 8.348], [-7.526, -0.596, 8.348], [-1.056, 1.651, 8.372], [-8.827, 1.651, 8.372], [-2.356, 3.898, 8.396], [-6.181, -2.867, 8.396], [-11.578, -1.477, 9.786], [-3.823, -1.482, 9.767], [-10.26, -3.726, 9.836], [-6.444, 3.038, 9.825], [-5.139, 0.809, 9.791], [-12.881, 0.833, 9.84], [-9.23, -0.892, 10.222], [-5.41, 5.875, 10.265], [-4.049, 3.616, 10.176], [-7.87, -3.177, 10.176], [-2.773, 1.42, 10.119], [-10.522, 1.426, 10.153], [-12.656, -3.594, 10.431], [-8.82, 3.182, 10.454], [-13.946, -1.34, 10.547], [-6.205, -1.346, 10.473], [-11.331, -5.877, 10.515], [-7.522, 0.894, 10.521], [-5.084, 2.232, 11.937], [-8.888, -4.43, 12.094], [-3.849, 0.041, 11.804], [-11.55, 0.051, 11.893], [-10.272, -2.208, 12.063], [-6.499, 4.558, 11.968], [-1.505, 0.672, 12.311], [-9.219, 0.681, 12.356], [-4.005, 5.12, 12.303], [-7.845, -1.736, 12.299], [-2.705, 2.838, 12.214], [-10.397, 2.933, 12.276], [-6.248, 0.191, 12.513], [-13.944, 0.268, 12.518], [-11.387, -4.346, 12.509], [-7.475, 2.448, 12.525], [-12.619, -2.095, 12.56], [-4.933, -2.023, 12.621], [-8.859, 1.84, 14.638], [-10.648, 5.008, 14.516], [-11.696, 2.172, 14.496], [-12.574, -0.497, 14.536], [-13.63, 5.802, 14.284], [-14.293, 3.068, 14.79], [-15.594, 0.093, 14.367], [-16.124, -3.075, 14.202], [-17.157, 3.397, 14.591], [-18.513, 0.786, 14.362], [-7.234, 4.664, 14.462], [-9.822, 7.948, 14.69], [-6.654, 2.981, 16.597], [-8.56, 6.276, 16.52], [-9.556, 3.546, 16.616], [-10.583, 0.633, 16.574], [-11.632, 6.838, 16.556], [-12.435, 4.102, 16.572], [-13.505, 1.149, 16.602], [-14.514, -1.631, 16.475], [-15.485, 4.665, 16.64], [-16.371, 1.731, 16.582], [-17.265, -0.994, 16.484], [-19.295, 2.353, 16.552], [-8.599, 1.802, 18.57], [-10.573, 5.185, 18.57], [-11.519, 2.366, 18.57], [-12.465, -0.453, 18.57], [-13.492, 5.749, 18.57], [-14.438, 2.93, 18.57], [-15.384, 0.111, 18.57], [-16.33, -2.708, 18.57], [-17.358, 3.494, 18.57], [-18.303, 0.675, 18.57], [-7.653, 4.621, 18.57], [-9.627, 8.004, 18.57], [-6.667, 2.93, 20.62], [-8.64, 6.312, 20.62], [-9.586, 3.494, 20.62], [-10.532, 0.675, 20.62], [-11.559, 6.876, 20.62], [-12.505, 4.057, 20.62], [-13.451, 1.239, 20.62], [-14.397, -1.58, 20.62], [-15.425, 4.621, 20.62], [-16.371, 1.802, 20.62], [-17.317, -1.016, 20.62], [-19.29, 2.366, 20.62]]}, "run_times": ["search of a film's placings with PET-MAD (120 atoms): 88 s on 16 vCPUs (AMD EPYC).", "r²SCAN+rVV10 relaxation of a slab, 5 runs (48 to 120 atoms): 85 to 406 s each on 16 vCPUs (AMD EPYC, Intel Xeon)."]}